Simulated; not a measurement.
{"reaction": "ZnHBr → Zn + HBr", "what": "Reductive elimination of H–Br from bromohydridozinc, in the gas", "about": "Each species is calculated as one uncharged molecule in vacuum, in its lowest form found, whatever its form in a real solid, liquid or vapour. Molecules are chosen to fill series, and some have never been made.", "series": ["Reductive elimination of H–Br from MHBr, in the gas", "Reductive elimination of H–X from ZnHX, in the gas"], "method": {"program": "The DFT code, in Gaussian basis sets, with all electrons and scalar relativity (X2C).", "structures": "Shapes, conformers and spins were searched with the learned potential OrbMol-v2. The lowest few of each spin were then relaxed in PBE0-D3(BJ), which also gave the harmonic vibrations. That used x2c-TZVPPall on C and H, and the energies' basis on other atoms.", "energies": "Single points on those structures, each with a search for lower electronic states, in x2c-TZVPPall (quadruple zeta from K on) with added diffuse functions, and with no counterpoise correction. Open shells are unrestricted, and so is a singlet where that lowers it. Each species has the spin that is lowest in ωB97M-V, which is the main method. ωB97M(2) is a double hybrid.", "CCSD(T)": "On restricted Hartree–Fock orbitals, in x2c-TZVPPall, plus MP2's change on going to x2c-QZVPPall with added diffuse functions. Hf to Hg instead have cc-pwCVTZ-PP and cc-pwCVQZ-PP, with core potentials. The valence is correlated, with any shells just under it, and the rest is frozen. It isn't extrapolated to a complete basis.", "thermal_terms": "An ideal gas at 1 bar, of rigid rotors with PBE0-D3(BJ)'s unscaled harmonic vibrations. The entropy of modes under about 100 cm⁻¹ is damped by Grimme's formula. Only one conformer counts, so entropies and free energies of floppy molecules are rough. All the methods share these terms, and the spin–orbit shift.", "charges_and_bond_orders": "Intrinsic charges and spin populations come from the DFT code's own form of intrinsic atomic orbitals, and bond orders are Wiberg–Mayer indices in similar orbitals.", "spin_orbit_coupling": "Only degenerate radicals' first-order lowering is counted, from their PBE0 orbitals, or for a free atom from the DFT code's built-in PBE atom."}, "check_against_measurements": "This reaction counts as unchecked, as the check had too few cases like it. On 16 measured enthalpies of reductive elimination (of H2, CH4, SiH4 or a halogen, mostly from groups 13 and 14), ωB97M-V is off by a mean of 11 kJ/mol (3.7%), and passes the marks that were set beforehand.", "check_of_the_search": "Of 139 random reactions that were searched again, with 2.5 times the effort and other random starts, 0 of 263 species and 2 of 32 saddles came out over 4 kJ/mol lower. The largest fall in a barrier was 41 kJ/mol (13%). The reaction enthalpies moved by a mean of 0.1 kJ/mol (0.04%). That leaves out 1 whose repeat hadn't ended.", "doubts": ["Some of these results are doubtful; see the notes after them."], "products_less_reactants": {"enthalpy_at_298_K_kJ_per_mol": {"ωB97M-V": 128.8, "PBE0-D3(BJ)": 131.1, "r²SCAN-D4": 146.6, "ωB97M(2)": 133.4, "CCSD(T)": 131.3}, "agreement": "The 5 values agree on its sign. They span 18 kJ/mol, or 14% of ωB97M-V's.", "its_parts_kJ_per_mol": {"ωB97M-V electronic energy": 128.4, "spin–orbit shift": 0.0, "PBE0-D3(BJ) zero-point energy": -3.3, "heating to 298 K": 3.7}, "PBE0-D3(BJ)_entropy_at_298_K_J_per_mol_K": 104, "ωB97M-V_Gibbs_energy_at_1_bar_kJ_per_mol": {"298 K": 98, "500 K": 77, "700 K": 56}, "D3(BJ)_dispersion's_part_of_PBE0's_value_kJ_per_mol": 3.1}, "barrier": {"path": "One step, in the reactant's spin, in which a hydrogen moves from the centre to the ligand, which leaves. No other mechanism was searched, and one may be faster.", "search": "It's the lowest found in 16 tries with the learned potential OrbMol-v2, refined in PBE0-D3(BJ). It was followed downhill to both sides in PBE0-D3(BJ) too.", "check_against_measurements": "This reaction counts as unchecked, as the check had too few cases like it. A check on 9 measured activation energies (of β-hydride elimination from alkyls of B, Al and Ga, and of the decay of SiH4, Si2H6 and GeH4) missed its marks, as only 5 gave a saddle in PBE0. With ωB97M-V added for such saddles, 9 of the same cases give one, and ωB97M-V is off by a mean of 10 kJ/mol (6.3%), and most on Si2H6, whose saddle lies under its products. Its changes between like molecules are 83% off, and too few are clear for a verdict.", "from_the_separate_reactants_to_the_saddle_without_tunnelling": {"enthalpy_at_298_K_kJ_per_mol": {"ωB97M-V": 283.4, "PBE0-D3(BJ)": 260.2, "r²SCAN-D4": 256.5, "ωB97M(2)": 288.9, "CCSD(T)": 270.2}, "agreement": "The 5 values agree on its sign. They span 32 kJ/mol, or 11% of ωB97M-V's.", "its_parts_kJ_per_mol": {"ωB97M-V electronic energy": 292.1, "spin–orbit shift": 0.0, "PBE0-D3(BJ) zero-point energy": -8.9, "heating to 298 K": 0.2}, "PBE0-D3(BJ)_entropy_at_298_K_J_per_mol_K": 20, "ωB97M-V_Gibbs_energy_at_1_bar_kJ_per_mol": {"298 K": 278, "500 K": 274, "700 K": 271}, "D3(BJ)_dispersion's_part_of_PBE0's_value_kJ_per_mol": -0.3}, "saddle_in_PBE0-D3(BJ)": {"imaginary_wavenumber_cm⁻¹": 924, "breaking": [{"bond": "Zn–H", "length_Å": 1.594, "order": 0.62}, {"bond": "Zn–Br", "length_Å": 2.554, "order": 0.36}], "forming": [{"bond": "Br–H", "length_Å": 2.087, "order": 0.34}], "moving_hydrogen's_intrinsic_charge_e": -0.11, "centre's_intrinsic_charge_e": 0.75, "atoms_Å": "Zn 0.000 0.000 0.000; H 0.498 1.496 -0.230; Br 2.023 0.684 -1.400"}}, "rates": {"method": "Transition-state theory for this one path, with no tunnelling or recrossing. It's capped where the step or its reverse would outrun the collisions of hard spheres 5 Å across. It's the forward rate alone, in the high-pressure limit, so a small molecule at a reactor's pressure can be far slower, and a surface far faster. The rates aren't checked against measurements, and an error of 10 kJ/mol changes one 8-fold at 300 °C. The methods share their entropies, whose error can be tenfold too, and isn't in the spread.", "200 °C": {"log10_of_the_rate_per_s": {"ωB97M-V": -17.3, "PBE0-D3(BJ)": -14.7, "r²SCAN-D4": -14.3, "ωB97M(2)": -17.9, "CCSD(T)": -15.9}, "spread_across_methods_in_powers_of_ten": 3.6, "in_ωB97M-V": {"set_by": "the saddle", "ΔH_kJ_per_mol": 282, "log10_of_the_prefactor_of_exp(−ΔH/RT)_per_s": 13.8}}, "300 °C": {"log10_of_the_rate_per_s": {"ωB97M-V": -11.8, "PBE0-D3(BJ)": -9.7, "r²SCAN-D4": -9.3, "ωB97M(2)": -12.3, "CCSD(T)": -10.6}, "spread_across_methods_in_powers_of_ten": 3.0, "in_ωB97M-V": {"set_by": "the saddle", "ΔH_kJ_per_mol": 281, "log10_of_the_prefactor_of_exp(−ΔH/RT)_per_s": 13.8}}, "400 °C": {"log10_of_the_rate_per_s": {"ωB97M-V": -7.9, "PBE0-D3(BJ)": -6.1, "r²SCAN-D4": -5.8, "ωB97M(2)": -8.4, "CCSD(T)": -6.9}, "spread_across_methods_in_powers_of_ten": 2.5, "in_ωB97M-V": {"set_by": "the saddle", "ΔH_kJ_per_mol": 280, "log10_of_the_prefactor_of_exp(−ΔH/RT)_per_s": 13.8}}}, "species": [{"species": "ZnHBr", "name": "bromohydridozinc", "formula": "HBrZn", "spin": "singlet", "starts_relaxed": {"by the learned potential": 8, "by DFT, until clearly higher": 3}, "in_PBE0-D3(BJ)": {"bonds_to_the_centre": [{"ligand": "H", "count": 1, "distances_Å": {"Zn–H": 1.508}, "bond_order": 0.64, "relaxed_force_constant_N_per_m": 237, "ligand's_intrinsic_charge_e": -0.44}, {"ligand": "Br", "count": 1, "distances_Å": {"Zn–Br": 2.218}, "bond_order": 0.44, "relaxed_force_constant_N_per_m": 216, "ligand's_intrinsic_charge_e": -0.69}], "angles_degrees": {"Br–Zn–H": [180]}, "centre's_charge_e": {"intrinsic": 1.13, "Bader": 0.83}, "dipole_moment_D": 1.54, "highest_filled_level_eV": -8.37, "orbital_gap_eV": 7.66, "zero_point_energy_kJ_per_mol": 19.2, "entropy_at_298_K_J_per_mol_K": 256, "strongest_harmonic_infrared_bands_[cm⁻¹,km/mol]": [[318, 20], [441, 115], [2014, 87]], "atoms_Å": "Zn 0.000 0.000 0.000; H -1.155 0.510 0.823; Br 1.700 -0.750 -1.211"}}, {"species": "Zn", "name": "zinc atom", "formula": "Zn", "spin": "singlet", "spins_tried": ["singlet", "triplet"], "in_PBE0-D3(BJ)": {"dipole_moment_D": 0.0, "highest_filled_level_eV": -6.69, "orbital_gap_eV": 6.14, "zero_point_energy_kJ_per_mol": 0.0, "entropy_at_298_K_J_per_mol_K": 161, "atoms_Å": "Zn 0.000 0.000 0.000"}}, {"species": "HBr", "name": "hydrogen bromide", "formula": "HBr", "smiles": "Br", "spin": "singlet"}], "notes_on_the_results": {"doubts": ["The DFT code warned of the saddle in ωB97M-V (changed spin), so that method's value is less sure.", "The DFT code warned of the saddle in ωB97M(2) (changed spin), so that method's value is less sure.", "The DFT code warned of the saddle in r²SCAN-D4 (changed spin), so that method's value is less sure."]}, "run_times": ["search over shapes, conformers and spins, with the learned potential OrbMol-v2, 2 runs (2 to 3 atoms): 10 to 12 s each on 4 vCPUs (AMD EPYC, Intel Xeon).", "PBE0-D3(BJ) relaxations and vibrations, in the DFT code, 3 runs (1 to 3 atoms): 6 to 95 s each on 4 vCPUs (AMD EPYC).", "single points in four functionals, with PBE0's charges and bond orders, in the DFT code, 4 runs (1 to 3 atoms): 10 to 63 s each on 4 vCPUs (AMD EPYC).", "CCSD(T) in a triple-zeta basis, and MP2 in a quadruple-zeta one, in the DFT code, 4 runs (1 to 3 atoms): 3 to 13 s each on 4 vCPUs (AMD EPYC).", "search for the saddle point, with the learned potential OrbMol-v2 (3 atoms): 34 s on 4 vCPUs (AMD EPYC).", "PBE0-D3(BJ) saddle search and vibrations, in the DFT code (3 atoms): 172 s on 4 vCPUs (AMD EPYC)."]}